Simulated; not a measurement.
{"stack_from_the_bottom_up": "Rh(111) | 4 atomic planes of Mo2N(001) | Rh(111)", "subject": "The electrical resistance and the adhesion of a thin crystalline layer between two conductors, as at the floor of a via in a chip's wiring.", "series": ["Conductors on both sides of 4 atomic planes of Mo2N(001) (what changes is the conductor, and with it the match of the lattices)", "Liners between two crystals of Rh(111) (what changes is the liner, which is one sheet, a film of about 1 nm, or a few such films)"], "method": {"structure": "Plane-wave PAW r²SCAN in our DFT code, at 0 K, with a smooth cutoff centred on 510 eV and no spin–orbit coupling. The slab has 210 atoms and 93 Å², with vacuum beyond it and a dipole correction. Its crystals share one plane lattice, at which each bulk was relaxed along the normal. Each lead's outer planes keep that bulk's spacing, and the upper ones move as one block. The rest was relaxed with 10 k-points in the plane and 0.2 eV of Gaussian smearing, without spin.", "search": "The learned potentials PET-MAD-XS and PET-MAD proposed forms, in 360 relaxations and short anneals. Those varied each crystal's translation and twin, and the number of each lead's atoms at its face (by whole formula units), which come from or go to its bulk. 2 of 2 independent searches ended within 0.01 J/m² of PET-MAD's lowest. r²SCAN relaxed 6 forms, and the lowest that kept both leads' crystals whole is given, whose start PET-MAD had put 0.02 J/m² over its own. The faces, their terminations and orientation, and the repeat were chosen, and not searched. The interfaces were kept sharp, so mixing and reaction weren't tried.", "resistance": "Landauer transmission at zero bias between two semi-infinite perfect crystals, from plane-wave PAW DFT in our DFT code, in r²SCAN, PBEsol and LAK (the meta-GGA of Lebeda, Aschebrock and Kümmel), all on one structure. The junction's potential comes from a slab of 360 atoms, with about 15 Å or more of each crystal, k-points that span 38 Å or more, a Gaussian smearing of 0.1 eV and no search for lower electronic states. Each crystal's potential comes from a bulk run of its own. The plane waves fade out smoothly around 510 eV in r²SCAN, 480 eV in PBEsol and 570 eV in LAK. The conductance per area, G, is averaged over the electrons' energies at 300 K, with the atoms at rest, and is summed over 52 inequivalent k-points in r²SCAN, on a fixed mesh of 10×10. With G₁ and G₂ the perfect crystals' ballistic conductances, the specific resistance is 1/G − (1/G₁ + 1/G₂)/2, a formula that takes the arriving electrons' directions to be randomised. 1 fΩ m² is 10⁻¹⁵ Ω m².", "adhesion": "The work of adhesion parts two materials. A bare lead is left with a perfect, pure face, for which any atoms come from or go to its bulk, and a film stays on its other side. The stack has the same layers from both ends, so only its upper side was parted. Each half keeps the stack's plane lattice, and was shaken and relaxed by r²SCAN, with no search for reconstructions. The energies are single points with 20 k-points and 0.15 eV of smearing, extrapolated to none, each with a search for lower electronic states, which tries other magnetic orders in r²SCAN only. PBEsol and RPBE use r²SCAN's structures, scaled evenly to their own mean volume of the two leads."}, "checks_and_errors": {"resistance": "This method missed its lab check. On sharp joins of 27 pairs of elemental metals, the main method differed from the resistances measured in cold, mostly sputtered multilayers by a factor of 1.8 on average, with 16 too high, and several off by over threefold. A magnet counted by a quarter of the sum of its two spins' resistances. Without the 4 pairs that mix most in those samples the mean factor was 1.6. Where two pairs' measurements differ by over 75%, it ordered them rightly 83% of the time. Through a layer of h-BN it was many orders of magnitude under the one measurement, whose transferred sheet may not have been in clean contact. We found no usable measurement for a conducting liner, a residue or a compound's join. As a second code, SIESTA with TBtrans repeated 88 of our smaller junctions in PBEsol, on the same structures and by the same formula. Of those, 53 had a liner or residue, and 81 were drawn at random. It gave no result on 2 more. It hadn't finished 2 more. Our DFT code's whole resistance differed from SIESTA's by a median 1.9%, and by at most 17%.", "adhesion": "Works of adhesion missed our lab check, on 12 similar pairs, nearly all with Cu. Clean cells at 0 K differed from the measurements, most of which were made hot, by 99% of their size on average (10 too high).", "our_tests_of_these_stacks": "In 12 stacks, longer leads with refined k-points moved the resistance by under 4%, but by 9% through graphene. In eight, denser k-points moved the work by under 1%. Relaxing 4 Å more of each lead moved the work by up to 3%, and the resistance by up to 4% in six joins and by 5, 9 and 21% through three crystalline films. In 11 such stacks drawn at random, a search of twice the effort from another seed found a form over 0.01 J/m² lower once, by 0.08 J/m². The match matters more: Mo(001) | TiN(001) | Mo(001) had about three times the resistance and twice the adhesion with Mo[100] along TiN[110], atom for atom, as with their cube axes aligned, at 8:9 cells.", "limits": "The film has no vacancies or grain boundaries, and its atoms are at rest, so it lacks a real film's own resistivity, and its resistance needn't rise with its thickness. A real liner is often amorphous, off its formula or oxidised. A small repeat has no widely spaced misfit dislocations, and fixes the crystals' orientation and strain."}, "layers_in_r²SCAN": {"lower Rh": {"crystal": "fcc", "surface_cells": 15, "principal_strains_in_the_plane_percent": [0.0, -1.2], "strain_along_the_normal_percent": 0.3}, "Mo2N": {"crystal": "fcc metal with ordered N in half of its octahedral holes", "surface_cells": 5, "principal_strains_in_the_plane_percent": [2.5, -0.1], "height_from_its_lowest_atom_to_its_highest_A": 6.26, "mean_and_largest_distance_of_an_atom_from_its_crystal's_site_A": [0.11, 0.22], "least_angle_between_its_closest_rows_of_metal_atoms_and_those_of_the_crystal_below_deg": 4}, "upper Rh": {"crystal": "fcc", "surface_cells": 15, "principal_strains_in_the_plane_percent": [0.0, -1.2], "strain_along_the_normal_percent": 0.3, "least_angle_between_its_closest_rows_of_metal_atoms_and_those_of_the_crystal_below_deg": 4, "orientation": "the lower lead's, turned by 180° about the normal"}, "atoms_added_to_the_lower_and_the_upper_lead's_perfect_face": [0, 0]}, "resistance": {"by_method": {"r²SCAN": {"specific_resistance_fOhm_m2": 2.36, "conductance_per_fOhm_m2": 0.3565, "perfect_crystal's_ballistic_conductance_per_fOhm_m2": 2.24, "percent_of_channels_reflected": 84.1, "change_in_the_resistance_on_every_other_k_point_percent": 0.1}, "PBEsol": {"specific_resistance_fOhm_m2": 2.2, "conductance_per_fOhm_m2": 0.3779, "perfect_crystal's_ballistic_conductance_per_fOhm_m2": 2.23, "percent_of_channels_reflected": 83.1, "change_in_the_resistance_on_every_other_k_point_percent": -0.5}, "LAK": {"specific_resistance_fOhm_m2": 2.49, "conductance_per_fOhm_m2": 0.3406, "perfect_crystal's_ballistic_conductance_per_fOhm_m2": 2.25, "percent_of_channels_reflected": 84.9, "change_in_the_resistance_on_every_other_k_point_percent": 0.3}}, "range_across_methods_as_percent_of_their_mean": 12.5, "what_it_adds_to_a_via_of_10_by_10_nm_in_r²SCAN_ohm": 23.6}, "adhesion": {"Mo2N | upper Rh": {"work_of_adhesion_J_m2": {"r²SCAN": 3.5, "PBEsol": 3.72, "RPBE": 2.77}, "work_functions_of_the_parted_faces_in_r²SCAN_eV": {"lower half": 3.56, "upper half": 5.16}}}, "other_low_forms": [{"upper_lead's_orientation": "turned by 180° about the normal from the given form's", "r²SCAN_energy_over_the_given_form_J_m2": 0.028, "r²SCAN_specific_resistance_fOhm_m2": 2.09}], "with_copper_for_comparison": {"Cu(111) | 4 atomic planes of Mo2N(001) | Cu(111)": {"specific_resistance_fOhm_m2": {"r²SCAN": 2.49, "PBEsol": 2.43, "LAK": 2.53}, "work_of_adhesion_J_m2": {"r²SCAN": 2.37, "PBEsol": 2.6, "RPBE": 1.74}}}, "bonds_and_charges_in_r²SCAN": {"lower Rh | Mo2N": {"spacing_of_the_two_first_layers_A": 2.29, "their_ranges_of_heights_A": [0.27, 0.38], "pairs_of_the_two_materials": {"Rh-N": {"shortest_A": 2.18, "within_2.56_A": {"per_nm2": 2.2, "mean_A": 2.19}}, "Rh-Mo": {"shortest_A": 2.43, "within_3.44_A": {"per_nm2": 32.4, "mean_A": 2.79}}}, "atoms_at_the_interface": {"lower Rh": {"Rh": {"atoms": 15, "mean_bader_charge_e": -0.16, "mean_hirshfeld_moment_muB": -0.01}}, "Mo2N": {"Mo": {"atoms": 10, "mean_bader_charge_e": 0.98, "mean_hirshfeld_moment_muB": 0.0}, "N": {"atoms": 5, "mean_bader_charge_e": -1.46, "mean_hirshfeld_moment_muB": 0.0}}}}, "Mo2N | upper Rh": {"spacing_of_the_two_first_layers_A": 2.29, "their_ranges_of_heights_A": [0.38, 0.28], "pairs_of_the_two_materials": {"N-Rh": {"shortest_A": 2.17, "within_2.56_A": {"per_nm2": 2.2, "mean_A": 2.19}}, "Mo-Rh": {"shortest_A": 2.44, "within_3.44_A": {"per_nm2": 32.4, "mean_A": 2.79}}}, "atoms_at_the_interface": {"Mo2N": {"Mo": {"atoms": 10, "mean_bader_charge_e": 0.98, "mean_hirshfeld_moment_muB": 0.0}, "N": {"atoms": 5, "mean_bader_charge_e": -1.46, "mean_hirshfeld_moment_muB": 0.0}}, "upper Rh": {"Rh": {"atoms": 15, "mean_bader_charge_e": -0.16, "mean_hirshfeld_moment_muB": -0.01}}}}, "the leads' deeper relaxed planes": {"lower Rh": {"Rh": {"atoms": 30, "mean_bader_charge_e": 0.0, "mean_hirshfeld_moment_muB": -0.05}}, "upper Rh": {"Rh": {"atoms": 30, "mean_bader_charge_e": 0.0, "mean_hirshfeld_moment_muB": -0.05}}}, "net_bader_charge_e_per_nm2": {"lower Rh": -2.5, "Mo2N": 5.1, "upper Rh": -2.5}}, "notes": ["r²SCAN found moments of up to 0.4 μB in the stack, 0.4 μB in the lower half and 0.4 μB in the upper half, counting the slab's far faces. The other methods' single points lost them, so those moments may be an artefact of r²SCAN."], "structure": {"about": "The relaxed slab. Its first 30 atoms and its next 30 are perfect crystal, which the lower and the upper lead continue.", "cell_A": [[9.6313, 0.0, 0.0], [0.2485, 9.6265, 0.0], [0.0, 0.0, 42.0]], "atoms_A": [["Rh", 8.055, 5.972, 8.702], ["Rh", 8.764, 8.539, 8.702], ["Rh", 9.223, 1.48, 8.702], ["Rh", 0.301, 4.047, 8.702], ["Rh", 1.009, 6.614, 8.702], ["Rh", 1.717, 9.181, 8.702], ["Rh", 2.177, 2.121, 8.702], ["Rh", 2.885, 4.688, 8.702], ["Rh", 3.594, 7.255, 8.702], ["Rh", 4.054, 0.196, 8.702], ["Rh", 4.762, 2.763, 8.702], ["Rh", 5.47, 5.33, 8.702], ["Rh", 6.179, 7.897, 8.702], ["Rh", 6.639, 0.838, 8.702], ["Rh", 7.347, 3.405, 8.702], ["Rh", 7.661, 7.465, 6.5], ["Rh", 8.121, 0.405, 6.5], ["Rh", 8.829, 2.972, 6.5], ["Rh", 9.538, 5.54, 6.5], ["Rh", 0.615, 8.107, 6.5], ["Rh", 1.075, 1.047, 6.5], ["Rh", 1.783, 3.614, 6.5], ["Rh", 2.491, 6.181, 6.5], ["Rh", 3.2, 8.748, 6.5], ["Rh", 3.66, 1.689, 6.5], ["Rh", 4.368, 4.256, 6.5], ["Rh", 5.076, 6.823, 6.5], ["Rh", 5.785, 9.39, 6.5], ["Rh", 6.245, 2.331, 6.5], ["Rh", 6.953, 4.898, 6.5], ["Rh", 2.988, 7.557, 32.452], ["Rh", 2.279, 4.99, 32.452], ["Rh", 1.571, 2.423, 32.452], ["Rh", 1.111, 9.482, 32.452], ["Rh", 0.403, 6.915, 32.452], ["Rh", 9.326, 4.348, 32.452], ["Rh", 8.617, 1.781, 32.452], ["Rh", 8.157, 8.84, 32.452], ["Rh", 7.449, 6.273, 32.452], ["Rh", 6.741, 3.706, 32.452], ["Rh", 6.032, 1.139, 32.452], ["Rh", 5.572, 8.198, 32.452], ["Rh", 4.864, 5.631, 32.452], ["Rh", 4.156, 3.064, 32.452], ["Rh", 3.447, 0.497, 32.452], ["Rh", 2.594, 9.05, 34.654], ["Rh", 1.885, 6.483, 34.654], ["Rh", 1.177, 3.915, 34.654], ["Rh", 0.469, 1.348, 34.654], ["Rh", 9.64, 8.408, 34.654], ["Rh", 8.932, 5.841, 34.654], ["Rh", 8.223, 3.274, 34.654], ["Rh", 7.515, 0.707, 34.654], ["Rh", 7.055, 7.766, 34.654], ["Rh", 6.347, 5.199, 34.654], ["Rh", 5.638, 2.632, 34.654], ["Rh", 4.93, 0.065, 34.654], ["Rh", 4.47, 7.124, 34.654], ["Rh", 3.762, 4.557, 34.654], ["Rh", 3.053, 1.99, 34.654], ["Rh", 9.224, 1.478, 15.21], ["Rh", 0.291, 4.013, 15.315], ["Rh", 1.001, 6.621, 15.416], ["Rh", 1.745, 9.202, 15.228], ["Rh", 2.172, 2.124, 15.391], ["Rh", 2.892, 4.666, 15.365], ["Rh", 3.615, 7.266, 15.456], ["Rh", 4.074, 0.21, 15.181], ["Rh", 4.776, 2.791, 15.443], ["Rh", 5.499, 5.349, 15.372], ["Rh", 6.208, 7.937, 15.387], ["Rh", 6.662, 0.829, 15.229], ["Rh", 7.373, 3.419, 15.417], ["Rh", 8.088, 5.99, 15.311], ["Rh", 8.806, 8.574, 15.211], ["Rh", 8.85, 2.992, 13.066], ["Rh", 9.551, 5.565, 13.098], ["Rh", 0.648, 8.11, 13.064], ["Rh", 1.083, 1.066, 13.048], ["Rh", 1.808, 3.63, 13.115], ["Rh", 2.502, 6.204, 13.138], ["Rh", 3.213, 8.75, 13.036], ["Rh", 3.672, 1.713, 13.073], ["Rh", 4.391, 4.265, 13.146], ["Rh", 5.081, 6.847, 13.125], ["Rh", 5.797, 9.39, 13.046], ["Rh", 6.262, 2.35, 13.104], ["Rh", 6.967, 4.915, 13.125], ["Rh", 7.67, 7.487, 13.065], ["Rh", 8.116, 0.413, 13.012], ["Rh", 8.449, 4.482, 10.892], ["Rh", 9.155, 7.043, 10.877], ["Rh", 9.864, 9.617, 10.86], ["Rh", 0.703, 2.562, 10.871], ["Rh", 1.405, 5.119, 10.908], ["Rh", 2.113, 7.68, 10.868], ["Rh", 2.574, 0.632, 10.871], ["Rh", 3.289, 3.205, 10.89], ["Rh", 3.985, 5.762, 10.913], ["Rh", 4.694, 8.321, 10.861], ["Rh", 5.159, 1.281, 10.874], ["Rh", 5.862, 3.843, 10.899], ["Rh", 6.569, 6.399, 10.903], ["Rh", 7.274, 8.969, 10.846], ["Rh", 7.743, 1.925, 10.868], ["Mo", 4.094, 0.233, 17.616], ["Mo", 8.049, 7.801, 17.447], ["Mo", 2.345, 6.013, 17.532], ["Mo", 6.05, 4.008, 17.566], ["Mo", 0.349, 2.228, 17.454], ["N", 3.324, 7.934, 17.543], ["N", 7.111, 5.941, 17.821], ["N", 1.292, 4.094, 17.831], ["N", 5.089, 2.092, 17.482], ["N", 8.892, 0.21, 17.739], ["Mo", 1.327, 8.858, 17.656], ["Mo", 5.24, 6.881, 17.644], ["Mo", 9.016, 5.021, 17.548], ["Mo", 3.152, 3.158, 17.657], ["Mo", 7.086, 1.184, 17.688], ["Mo", 2.171, 1.161, 19.377], ["Mo", 6.223, 8.867, 19.395], ["Mo", 0.426, 6.991, 19.331], ["Mo", 4.206, 5.03, 19.438], ["Mo", 7.982, 3.059, 19.374], ["N", 0.261, 2.129, 19.597], ["N", 4.064, 0.191, 19.747], ["N", 8.138, 7.89, 19.606], ["N", 2.28, 5.98, 19.652], ["N", 6.112, 4.057, 19.676], ["Mo", 8.876, 0.196, 19.778], ["Mo", 3.311, 7.903, 19.656], ["Mo", 7.092, 5.983, 19.828], ["Mo", 1.305, 4.043, 19.835], ["Mo", 5.063, 2.101, 19.594], ["Mo", 1.403, 8.856, 21.493], ["Mo", 5.214, 6.943, 21.373], ["Mo", 9.033, 5.036, 21.566], ["Mo", 3.158, 3.094, 21.325], ["Mo", 7.002, 1.149, 21.321], ["N", 0.401, 6.945, 21.406], ["N", 4.201, 5.008, 21.568], ["N", 7.983, 3.08, 21.492], ["N", 2.184, 1.157, 21.495], ["N", 6.204, 8.872, 21.535], ["Mo", 8.114, 7.893, 21.75], ["Mo", 2.289, 5.976, 21.777], ["Mo", 6.114, 4.078, 21.788], ["Mo", 0.256, 2.105, 21.722], ["Mo", 4.037, 0.144, 21.82], ["Mo", 8.86, 0.25, 23.498], ["Mo", 3.376, 7.903, 23.485], ["Mo", 7.0, 5.952, 23.476], ["Mo", 1.318, 3.976, 23.511], ["Mo", 5.091, 2.121, 23.606], ["N", 6.985, 1.191, 23.327], ["N", 1.386, 8.817, 23.595], ["N", 5.196, 6.927, 23.413], ["N", 9.005, 5.031, 23.687], ["N", 3.175, 3.041, 23.332], ["Mo", 6.293, 8.951, 23.697], ["Mo", 0.331, 6.896, 23.535], ["Mo", 4.115, 4.9, 23.711], ["Mo", 8.048, 3.124, 23.604], ["Mo", 2.12, 1.121, 23.611], ["Rh", 4.186, 3.085, 25.849], ["Rh", 3.469, 0.513, 25.727], ["Rh", 3.007, 7.551, 25.923], ["Rh", 2.306, 5.028, 25.775], ["Rh", 1.595, 2.44, 25.79], ["Rh", 1.12, 9.512, 25.687], ["Rh", 0.431, 6.932, 25.972], ["Rh", 9.34, 4.358, 25.721], ["Rh", 8.618, 1.76, 25.782], ["Rh", 8.152, 8.84, 25.76], ["Rh", 7.475, 6.299, 25.924], ["Rh", 6.729, 3.716, 25.749], ["Rh", 6.02, 1.108, 25.834], ["Rh", 5.575, 8.196, 25.95], ["Rh", 4.906, 5.667, 25.94], ["Rh", 3.771, 4.58, 28.092], ["Rh", 3.067, 2.006, 28.033], ["Rh", 2.609, 9.071, 28.047], ["Rh", 1.901, 6.483, 28.111], ["Rh", 1.182, 3.94, 28.035], ["Rh", 0.488, 1.354, 28.005], ["Rh", 9.65, 8.431, 28.079], ["Rh", 8.946, 5.844, 28.114], ["Rh", 8.231, 3.295, 28.019], ["Rh", 7.538, 0.722, 28.036], ["Rh", 7.062, 7.785, 28.107], ["Rh", 6.379, 5.205, 28.089], ["Rh", 5.651, 2.656, 28.06], ["Rh", 4.949, 0.085, 28.086], ["Rh", 4.466, 7.132, 28.143], ["Rh", 3.376, 6.061, 30.31], ["Rh", 2.67, 3.492, 30.253], ["Rh", 1.962, 0.935, 30.254], ["Rh", 1.508, 8.001, 30.279], ["Rh", 0.795, 5.414, 30.294], ["Rh", 0.086, 2.853, 30.239], ["Rh", 9.02, 0.297, 30.264], ["Rh", 8.555, 7.352, 30.283], ["Rh", 7.846, 4.773, 30.284], ["Rh", 7.137, 2.21, 30.247], ["Rh", 6.684, 9.28, 30.282], ["Rh", 5.966, 6.709, 30.295], ["Rh", 5.257, 4.136, 30.277], ["Rh", 4.55, 1.574, 30.262], ["Rh", 4.092, 8.644, 30.284]]}, "run_times": ["r²SCAN relaxation of a bulk crystal, in our DFT code, 2 runs (1 to 6 atoms): 6 to 15 s each on 8 vCPUs (AMD EPYC).", "r²SCAN relaxation of the bulk crystals on their common plane lattice, in our DFT code (1 atoms): 156 s on 8 vCPUs (AMD EPYC).", "search for the stack's forms with the learned potentials PET-MAD-XS and PET-MAD, 2 runs (210 atoms): 1,320 to 1,608 s each on 16 vCPUs (AMD EPYC).", "r²SCAN relaxation of the stack, in our DFT code, 6 runs (209 to 210 atoms): 52 to 102 s each on one H200.", "r²SCAN single point of a strained bulk crystal, in our DFT code (1 atoms): 94 s on 8 vCPUs (AMD EPYC).", "r²SCAN single point, in our DFT code, 4 runs (75 to 210 atoms): 107 to 352 s each on one H200.", "r²SCAN relaxation of one of the parted halves, in our DFT code, 2 runs (75 to 135 atoms): 12 to 35 s each on one H200.", "PBEsol relaxation of a bulk crystal, in our DFT code (1 atoms): 5 s on 8 vCPUs (AMD EPYC).", "PBEsol single point, in our DFT code, 3 runs (75 to 210 atoms): 21 to 56 s each on one H200.", "RPBE relaxation of a bulk crystal, in our DFT code (1 atoms): 5 s on 8 vCPUs (AMD EPYC).", "RPBE single point, in our DFT code, 3 runs (75 to 210 atoms): 23 to 58 s each on one H200.", "r²SCAN transmission in our DFT code, 2 runs (360 atoms): 207 to 256 s each on one H200.", "PBEsol transmission in our DFT code (360 atoms): 227 s on one H200.", "LAK transmission in our DFT code (360 atoms): 294 s on one H200."]}